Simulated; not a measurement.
{"formula": "Y8CuAg2", "space_group": "Cm", "property": "orbital make-up of the electronic states", "method": {"name": "r²SCAN, with Löwdin's projections of the states", "program": "our DFT code", "known_error": "In our tests on 61 crystals, our DFT code and VASP agreed within 0.05 eV on a centre and 1 point on a share nine times in ten, but another choice of orbitals often changes a share by 10 to 60% of itself, and typically moves a centre by 0.1 eV, or by 0.3 for an early metal's d and 0.7 for a metal's p."}, "notes": ["Our DFT code projects the states on free atoms' orbitals, made orthogonal by Löwdin's method, and our own script averages over energy, so counts and shares are approximate.", "A shell's centre is the mean energy of the middle 80% of its filled states, over all its element's atoms, and its marks are the means around their 10% and 90% points. Its count includes its share of the bonds, so a formally empty shell has one too.", "Energies are from the Fermi level, and states are counted down to −12 eV, or −17 for Y 4d. A shell may have gaps between its marks, so its centre is a mean and needn't be a level. Weight in a distant band can pull a mark far out, and the centre too.", "Densities of states are of both spins, and are converged to about 5%, except beside narrow peaks and in dips. Those at the Fermi level are averaged over about 0.1 eV, so beside a steep edge they take in its tail.", "The rest of the states lies in shells that aren't named, such as most elements' outer s, or in no orbital, as between the atoms. Most metals' empty p shells aren't projected on, so their neighbours' counts and shares take in part of that weight.", "The d shell of Y is wide enough to take in part of the neighbours' states, so its weight in the filled states and at the Fermi level can be too high."], "caution": "The crystal's structure or ground state is in some doubt; see the notes after the results.", "values": {"filled_shells": {"Y 4d": {"electrons_per_atom": 2.1, "centre_eV": -1.17, "lower_mark_eV": -3.5, "upper_mark_eV": -0.2}, "Cu 3d": {"electrons_per_atom": 9.6, "centre_eV": -3.67, "lower_mark_eV": -3.7, "upper_mark_eV": -3.6}, "Ag 4d": {"electrons_per_atom": 9.7, "centre_eV": -5.23, "lower_mark_eV": -5.4, "upper_mark_eV": -5.0}}, "states_at_the_fermi_level_per_eV_per_atom": 0.8, "mean_states_per_eV_per_atom_in_ranges_from_the_fermi_level": {"−1.5 to 0 eV": 0.87, "−0.3 to 0 eV": 0.99, "0 to 0.3 eV": 1.06, "0 to 1.5 eV": 1.16}, "shares_at_the_fermi_level_percent": {"Y 4d": 81, "Ag 4d": 1, "Cu 3d": 1, "the rest": 17}, "states_at_the_fermi_level_per_eV_per_atom_of_its_element": {"Y 4d": 0.88, "Cu 3d": 0.066, "Ag 4d": 0.059}}, "structure": {"cell": {"a": 7.26, "b": 16.745, "c": 5.992, "beta": 121.11}, "sites": [["Y", "2a", 0, 0, 0], ["Y", "2a", 0.4605, 0, 0.6897], ["Y", "4b", -0.0076, 0.1144, 0.4793], ["Y", "4b", 0.219, 0.3034, 0.8112], ["Y", "4b", 0.4346, 0.1191, 0.1467], ["Cu", "2a", 0.7, 0, 0.4676], ["Ag", "4b", 0.2147, 0.2296, 0.3155]], "relaxed_in": "r²SCAN", "starting_structure": "a calculated one from the Alexandria database"}, "ground_state": {"method": "r²SCAN", "program": "our DFT code", "energy_above_hull_meV_per_atom": 108, "magnetic_order": "ferromagnetic", "kind_of_order_is_decided_in_this_method": false}, "notes_on_the_results": {"notes": ["Within 1.5 eV of the Fermi level the density of states, per eV and atom and averaged over about 0.1 eV, is highest (1.41) at +0.80 eV. Within 1.5 eV of the Fermi level it is lowest (0.57) at the lower end of that range.", "The remaining notes are on the crystal's structure and ground state.", "The magnetic order is undecided, since the lowest states are too close to rank with confidence. DFT often gives a metal weak moments that the real one lacks, so this one's may not be real."]}, "run_times": {"this_property": ["Our DFT code, r²SCAN single point with density of states, 2 runs (11 atoms, 7×7×7 k-mesh, 12×12×12 k-mesh for the density of states, spin-polarised): 9.8 to 16 min each on 16 vCPUs (Intel Xeon)."]}}